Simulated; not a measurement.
{"formula": "PdAg2", "space_group": "C2/m", "property": "electron–phonon coupling and superconductivity", "method": {"name": "Harmonic phonons and their coupling to the electrons by linear response in r²SCAN, without spin–orbit coupling, and then the isotropic Eliashberg equations, with an assumed μ* of 0.13, the conventional value (arXiv:cond-mat/9604124), which we take at the phonons' root mean square energy", "program": "dft", "known_error": "In our tests on 39 superconductors it gave 0.3 to 5.5 times the measured transition temperature, and typically 1.3 times, on 20 its λ was typically 1.5 times the value inferred from experiment, and a few metals that hardly superconduct, or don't, got transitions of up to 12 K."}, "notes": ["The mesh of phonons stands for a supercell 12 Å wide. The electrons' smearing of 0.4 eV, with which the phonons were calculated, can hide a weak charge-density wave. For the sums over the Fermi surface, the phonons and their coupling were interpolated onto a much denser mesh.", "A transition temperature of zero means that none was found down to 0.1 K."], "caution": "Some of these results are doubtful; see the notes after them.", "values": {"electron_phonon_coupling_lambda": 0.09, "lambda_by_the_element_that_moves": {"Pd": 0.03, "Ag": 0.06}, "three_lowest_branches_share_of_lambda_percent": 19, "most_strongly_coupled_share_of_the_zone_that_gives_half_of_lambda_percent": 46, "superconducting_temperature_K": 0.0, "superconducting_temperature_at_other_mu_star_K": {"0.10": 0, "0.16": 0}, "superconducting_temperature_anisotropic_K": 0.0, "sommerfeld_coefficient_with_phonon_enhancement_mJ_per_K2_per_mol_of_formula_units": 2.2, "states_of_both_spins_at_fermi_level_per_eV_per_atom": 0.28, "plasma_energy_eV": 6.7, "root_mean_square_fermi_speed_1e6_m_per_s": 1.0, "coupling_weighted_logarithmic_mean_phonon_energy_meV": 14, "coupling_weighted_root_mean_square_phonon_energy_meV": 16, "lambda_times_mean_square_phonon_energy_meV2": 21, "phonon_energy_below_which_half_of_lambda_lies_meV": 15, "highest_phonon_energy_meV": 23}, "structure": {"cell": {"a": 12.428, "b": 2.844, "c": 5.71, "beta": 103.27}, "sites": [["Pd", "4i", 0.1686, 0, 0.0824], ["Ag", "4i", 0.1677, 0, 0.5874], ["Ag", "4i", 0.4984, 0, 0.7541]], "relaxed_in": "r²SCAN", "starting_structure": "a calculated one from the Alexandria database"}, "ground_state": {"method": "r²SCAN", "program": "dft", "energy_above_hull_meV_per_atom": 7, "magnetic_order": "none"}, "notes_on_the_results": {"notes": ["With an eighth of the points on the mesh for the Fermi surface, λ comes out 2% higher. The full mesh's density of states is within 3% of the converged one. The phonons' own mesh wasn't refined. The phonons were calculated directly at none of the wavevectors that would double the primitive cell, so an instability there could be missed."]}, "run_times": {"this_property": ["r²SCAN single point, 2 runs (6 atoms): 11 s (96 k-points) and 38 s (972 k-points) on 4 vCPUs (Intel Xeon).", "r²SCAN relaxation, 2 runs (6 atoms, 5 steps): 14 s (450 k-points) and 22 s (972 k-points) on 16 vCPUs (Intel Xeon).", "r²SCAN DFPT electron–phonon coupling with its ground state, Boltzmann resistivity and Eliashberg equations (6 atoms, 405 k-points, 15-point q-mesh, 7,680-point fine k- and q-mesh): 55 min on 60 vCPUs (Intel Xeon).", "Together these used 55 vCPU-hours."]}}